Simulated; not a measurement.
{"formula": "LiAlSi2O6", "space_group": "P2_1/c", "property": "electric field gradients and quadrupole couplings", "method": {"name": "r²SCAN", "program": "dft", "known_error": "In our tests on 74 crystals, 83 quadrupole couplings of various elements lay typically 10% from the measured ones, and within 25% four times in five, though small ones can be far off."}, "notes": ["The gradients are for atoms at rest. Vzz is the tensor's principal value of largest size. A coupling is the size of eQVzz/h, for the isotope's tabulated quadrupole moment Q (Stone, IAEA, INDC(NDS)-0833, 2021). A site's number counts its element's sites in the structure's order.", "The remaining notes are on the crystal's structure and ground state.", "The gap in r²SCAN is typically 20 to 30% too narrow, by our tests."], "caution": "Some of these results are doubtful; see the notes after them.", "structure": {"cell": {"a": 9.076, "b": 8.437, "c": 5.166, "beta": 102.69}, "sites": [["Li", "4e", 0.2485, 0.0136, 0.4824], ["Al", "4e", 0.2499, 0.6548, 0.4784], ["Si", "4e", 0.0484, 0.1577, 0.8086], ["Si", "4e", 0.453, 0.1574, 0.2249], ["O", "4e", 0.1079, 0.2195, 0.1113], ["O", "4e", 0.1219, 0.5108, 0.2761], ["O", "4e", 0.1375, 0.669, 0.7565], ["O", "4e", 0.3616, 0.67, 0.2023], ["O", "4e", 0.3826, 0.515, 0.6721], ["O", "4e", 0.3912, 0.2211, 0.48]], "relaxed_in": "r²SCAN", "starting_structure": "a calculated one from the Materials Project"}, "values": {"sites": {"Li": {"Vzz_1e21_V_per_m2": 0.086, "asymmetry": 0.59, "isotope": "7Li", "quadrupole_coupling_size_MHz": 0.083, "highest_NQR_line_MHz": 0.044}, "Al": {"Vzz_1e21_V_per_m2": -0.5, "asymmetry": 0.68, "Vzz_axis": "at 36° to its shortest bond (to O)", "isotope": "27Al", "quadrupole_coupling_size_MHz": 1.78, "highest_NQR_line_MHz": 0.495}, "Si1": {"Vzz_1e21_V_per_m2": -2.78, "asymmetry": 0.36}, "Si2": {"Vzz_1e21_V_per_m2": -2.79, "asymmetry": 0.3}, "O1": {"Vzz_1e21_V_per_m2": 8.09, "asymmetry": 0.41, "isotope": "17O", "quadrupole_coupling_size_MHz": 5.01, "highest_NQR_line_MHz": 1.46}, "O2": {"Vzz_1e21_V_per_m2": 6.42, "asymmetry": 0.29, "isotope": "17O", "quadrupole_coupling_size_MHz": 3.98, "highest_NQR_line_MHz": 1.17}, "O3": {"Vzz_1e21_V_per_m2": 5.24, "asymmetry": 0.98, "isotope": "17O", "quadrupole_coupling_size_MHz": 3.24, "highest_NQR_line_MHz": 0.861}, "O4": {"Vzz_1e21_V_per_m2": 5.3, "asymmetry": 0.97, "isotope": "17O", "quadrupole_coupling_size_MHz": 3.28, "highest_NQR_line_MHz": 0.873}, "O5": {"Vzz_1e21_V_per_m2": 6.96, "asymmetry": 0.14, "isotope": "17O", "quadrupole_coupling_size_MHz": 4.31, "highest_NQR_line_MHz": 1.29}, "O6": {"Vzz_1e21_V_per_m2": 7.9, "asymmetry": 0.56, "isotope": "17O", "quadrupole_coupling_size_MHz": 4.89, "highest_NQR_line_MHz": 1.39}}}, "ground_state": {"method": "r²SCAN", "program": "dft", "energy_above_hull_meV_per_atom": 7, "magnetic_order": "none"}, "notes_on_the_results": {"notes": ["By Löwdin's projections, Al's p orbital along the axis of Vzz holds 0.42 electrons, and the two across it 0.41 each on average. These counts move charge from anions to cations, so they compare only between sites with like neighbours, and to about 0.03 electron. In our tests an imbalance of under 0.2 electron followed the gradient poorly.", "Where the asymmetry is near 1, Vzz's sign and axis say little."]}, "run_times": {"this_property": ["r²SCAN single point with electric field gradients (40 atoms, 112 k-points): 11 s on 16 vCPUs (AMD EPYC).", "r²SCAN single point (40 atoms, 112 k-points): 20 s on 16 vCPUs (AMD EPYC).", "Together these used 8.3 vCPU-minutes."]}}